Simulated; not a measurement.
{"formula": "Ta5VW4", "space_group": "P4/mmm", "property": "magnetic ground state among collinear orders", "method": {"name": "r²SCAN", "program": "dft", "known_error": "On metals of V to Ni other than oxides and halides in our tests, it told rightly whether a magnet has a net moment or is an antiferromagnet in 82 of 96, made strong magnets' net moments 14% too large on average, and gave moments to 13 of 22 that have no magnetic order. Its competing phases and elements may have used any of our builds. Put on one zero, their energies agreed within 0.13 meV per atom in nine of ten, but about one magnetic run in fifty ended in another state."}, "notes": ["The moments are spins alone, and a site's is that within a sphere whose radius is about 0.4 of its atom's shortest bond.", "A label such as W1 counts that element's sites, in the structure's order.", "The values with spin–orbit coupling rest on a further run, with no atom moved and the spins started along c. All the others leave it out.", "Plain r²SCAN's moments in the antiferromagnetic metals that we tested were about right where the measured ones are large, but 1 to 2 μB too high where those are about 2 μB or less. Plain r²SCAN also gives moments, small or large, to many metals that have no magnetic order."], "caution": "Some of these results are doubtful; see the notes after them.", "values": {"magnetic_order": "antiferromagnetic", "kind_of_order_is_decided_in_this_method": true, "net_moment_μB_per_formula_unit": 0.0, "site_moments_μB": {"V": [1.52, -1.52], "W1": [0.04, -0.04]}, "with_spin_orbit": {"sizes_of_spin_moments_μB": {"V": 1.51}}, "without_it_on_the_same_k_points": {"sizes_of_spin_moments_μB": {"V": 1.49}}, "list_of_orders": [{"order": "spins opposed in all of the V–V pairs at 3.22 Å, none at 4.56 Å and all at 15.99 Å", "energy_meV_per_magnetic_atom": -65}, {"order": "the ground state's order (spins opposed in all of the V–V pairs at 3.22 Å, none at 4.56 Å and none at 15.99 Å)", "energy_meV_per_magnetic_atom": -64}, {"order": "spins opposed in half of the V–V pairs at 3.22 Å, half at 4.56 Å and none at 15.99 Å (1.2 μB on V)", "energy_meV_per_magnetic_atom": -46}, {"order": "spins opposed in half of the V–V pairs at 3.22 Å, all at 4.56 Å and none at 15.99 Å (1.1 μB on V)", "energy_meV_per_magnetic_atom": -27}, {"order": "parallel spins (0.8 μB on V)", "energy_meV_per_magnetic_atom": 0}]}, "structure": {"cell": {"a": 3.227, "c": 16.033}, "sites": [["Ta", "1a", 0, 0, 0], ["Ta", "2g", 0, 0, 0.2013], ["Ta", "2g", 0, 0, 0.4009], ["V", "1d", 0.5, 0.5, 0.5], ["W", "2h", 0.5, 0.5, 0.1006], ["W", "2h", 0.5, 0.5, 0.3027]], "relaxed_in": "r²SCAN", "starting_structure": "a calculated one from the Alexandria database"}, "ground_state": {"method": "r²SCAN", "program": "dft", "energy_above_hull_meV_per_atom": 35}, "notes_on_the_results": {"notes": ["By their coarse meshes of k-points, the list's energies can be several meV off.", "Spins are opposed in all of the V–V pairs at 3.23 Å and in none at 4.56 Å. The spins form alternating (110) layers, 2.3 Å apart.", "This is the lowest state found from eight collinear starts. The list's distances and energies, per V, are from rougher runs with fewer k-points, on the structure relaxed from parallel spins. With the two compared states relaxed and with the full k-points, this state lies 75 meV per V below parallel spins. The order that is lowest in the list ends 4.8 meV per V above this one. The list leaves out further states, from −22 up."]}}